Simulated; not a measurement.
{"material": "monolayer MoSSe (Se side down) on Ga(010)", "family": "contacts to monolayer semiconductors", "design": {"channel": "Se-down-MoSSe", "contact": "Ga", "face": null}, "system": "monolayer MoSSe (Se side down) on Ga(010)", "channel": "MoSSe (Se side down)", "contact": "Ga", "contact_structure": "α-gallium", "contact_face": "(010)", "method": "One unstrained sheet on a slab of the contact, relaxed in r²SCAN+rVV10 by our DFT code, with 0.1 eV of Gaussian smearing, from a structure that the learned potential PET-MAD had chosen and relaxed. The Fermi level and the electrostatic potential are from r²SCAN+rVV10 single points in our DFT code. The work of separation is from r²SCAN+rVV10 single points on the whole and its two parts, in our DFT code. The free sheet's HSE06 band edges, from our DFT code, with corrections for spin–orbit coupling and the k-mesh from r²SCAN+rVV10 in VASP 6.6.1 (our patched build), are placed by the electrostatic potential at the sheet's innermost atoms. The values are the cells' weighted mean. The contact's top face has distorted and its underside hasn't, so the change in the vacuum level is counted from that top face, with the sheet removed and the contact's atoms left in place. That face's work function is from a single point on each bare slab, in r²SCAN+rVV10 in our DFT code, and wasn't checked against experiment.", "check_against_measurements": {"summary": "Against published spectra of 18 monolayers on clean conductors (such as those of Bruix et al.), hole barriers were 0.20 eV off (root mean square, and 0.64 at worst), and the change from one channel to another 0.13 eV off, while three monolayer transistors' electron barriers (Xing et al. and Liu et al.) were 0.16 to 0.63 eV under the calculated ones. The change from one contact to another is much less sure: in those spectra it was 0.23 eV off, no better than predicting no change (0.20), and in devices, mostly of thicker flakes that were calculated as one sheet, it was 0.34 eV off against 0.42, a gain that rests on one laboratory's series, with only 5 of 14 large calculated changes measured at half their size or more. One more measured contact gave no result, as its relaxation didn't settle. A later comparison, with one spectrum each of MoSSe, WSSe, PtTe₂, phosphorene, arsenene and PbI₂ (such as that of Sakano et al.), was worse: their hole barriers were 0.38 eV off (0.73 for phosphorene), and a change of channel 0.41 eV, against 0.73 for predicting none. Beyond those, only the dichalcogenides of Mo and W, PtSe₂, InSe and GaSe were compared. The other properties, the metallic compounds and most of the other contacts weren't.", "properties": {"electron barrier": {"bar": "missed, with an error of 0.23 eV in a change of contact in spectra, against 0.20 for predicting no change, though it met the bar in devices and, over all the spectra, for a change of channel", "least_change_taken_as_resolved": "0.45 eV"}, "hole barrier": {"bar": "missed, with an error of 0.23 eV in a change of contact in spectra, against 0.20 for predicting no change, though it met the bar in devices and, over all the spectra, for a change of channel", "least_change_taken_as_resolved": "0.45 eV"}}, "failed": {"a barrier's change between two contacts, against spectra": "an error in a change of 0.23 eV, against a bar of 0.40 and 0.20 for predicting no change, though it beat that against devices"}}, "limits": "This is an ideal, clean and static contact to an undoped sheet, unlike a metal that is evaporated straight onto one. The free sheet's edges are moved rigidly, which leaves out the contact's screening of the gap and the mixing of their states. Barriers read from transistors can be far lower. Only pure Fe, Co and Ni have spin, and no charge density wave is looked for, though a contact's free top layer can relax into one. The sheet can shift one thin slab's work function by up to about 0.3 eV.", "notes": ["its edges are moved with the potential at its middle, so once carriers enter a band that lies on one side, the barriers can be off by about 0.3 eV"], "definitions": "The electron barrier is the sheet's conduction edge less the Fermi level, and the hole barrier the Fermi level less its valence edge. The spacing is between the two facing planes of atoms. The work of separation parts the two without letting either relax.", "free_sheet": {"structure": "Janus 2H", "lattice_A": [3.237, 3.237], "ionisation_energy_eV": 5.588, "electron_affinity_eV": 3.641}, "values": {"electron_barrier_eV": 0.945, "hole_barrier_eV": 1.002, "work_function_of_slab_underside_eV": 4.893, "work_function_of_bare_top_face_eV": 4.549, "vacuum_level_change_on_adding_sheet_eV": 0.785, "rigid_work_of_separation_J_per_m2": 0.313, "spacing_between_outer_planes_A": 3.497}, "cells": [{"contact_thickness": "6 planes", "contact_strains": [0.0058, -0.0343], "area_A2": 136.09, "weight": 0.5, "values": {"electron_barrier_eV": 0.901, "hole_barrier_eV": 1.046, "work_function_of_slab_underside_eV": 4.863, "work_function_of_bare_top_face_eV": 4.499, "vacuum_level_change_on_adding_sheet_eV": 0.789, "rigid_work_of_separation_J_per_m2": 0.317, "spacing_between_outer_planes_A": 3.515}, "largest_force_eV_per_A": 0.064, "structure_from_learned_potential": {"cell_A": [[-4.855, -8.409, 0.0], [11.328, -8.409, 0.0], [0.0, 0.0, 30.343]], "symbols": ["Mo", "S", "Se", "Mo", "S", "Se", "Mo", "S", "Se", "Mo", "S", "Se", "Mo", "S", "Se", "Mo", "S", "Se", "Mo", "S", "Se", "Mo", "S", "Se", "Mo", "S", "Se", "Mo", "S", "Se", "Mo", "S", "Se", "Mo", "S", "Se", "Mo", "S", "Se", "Mo", "S", "Se", "Mo", "S", "Se", "Ga", "Ga", "Ga", "Ga", "Ga", "Ga", "Ga", "Ga", "Ga", "Ga", "Ga", "Ga", "Ga", "Ga", "Ga", "Ga", "Ga", "Ga", "Ga", "Ga", "Ga", "Ga", "Ga", "Ga", "Ga", "Ga", "Ga", "Ga", "Ga", "Ga", "Ga", "Ga", "Ga", "Ga", "Ga", "Ga", "Ga", "Ga", "Ga", "Ga", "Ga", "Ga", "Ga", "Ga", "Ga", "Ga", "Ga", "Ga", "Ga", "Ga", "Ga", "Ga", "Ga", "Ga", "Ga", "Ga", "Ga", "Ga", "Ga", "Ga", "Ga", "Ga", "Ga", "Ga", "Ga", "Ga", "Ga", "Ga", "Ga", "Ga", "Ga", "Ga", "Ga", "Ga", "Ga", "Ga", "Ga", "Ga", "Ga", "Ga", "Ga", "Ga", "Ga", "Ga"], "positions_A": [[-0.005, -18.628, 21.809], [-0.001, -16.756, 23.34], [-0.001, -16.757, 20.136], [-1.619, -15.817, 21.81], [-1.626, -13.948, 23.338], [-1.612, -13.955, 20.12], [-3.235, -13.015, 21.795], [-3.247, -11.145, 23.321], [-3.234, -11.151, 20.101], [4.85, -21.427, 21.786], [4.852, -19.558, 23.316], [4.849, -19.56, 20.099], [3.231, -18.624, 21.789], [3.237, -16.761, 23.327], [3.23, -16.753, 20.105], [1.619, -15.82, 21.805], [1.614, -13.954, 23.341], [1.615, -13.953, 20.125], [-0.003, -13.02, 21.807], [-0.012, -11.146, 23.336], [-0.001, -11.15, 20.128], [-1.626, -10.212, 21.795], [-1.627, -8.342, 23.322], [-1.613, -8.349, 20.105], [6.47, -18.626, 21.781], [6.472, -16.757, 23.315], [6.47, -16.751, 20.102], [4.85, -15.826, 21.792], [4.858, -13.959, 23.328], [4.849, -13.954, 20.12], [3.231, -13.022, 21.807], [3.231, -11.152, 23.343], [3.229, -11.15, 20.134], [1.614, -10.213, 21.812], [1.609, -8.34, 23.338], [1.624, -8.347, 20.129], [-0.003, -7.409, 21.794], [-0.007, -5.539, 23.323], [0.003, -5.54, 20.114], [8.092, -15.819, 21.783], [8.089, -13.954, 23.319], [8.09, -13.949, 20.101], [6.472, -13.019, 21.791], [6.476, -11.154, 23.328], [6.461, -11.145, 20.112], [-0.021, 0.054, 16.579], [2.678, -3.91, 15.953], [5.051, -7.16, 16.811], [7.692, -10.883, 15.838], [-1.196, -6.062, 16.806], [1.327, -9.531, 16.82], [3.862, -12.957, 16.92], [-2.251, -8.331, 15.923], [0.415, -12.07, 16.782], [7.668, -6.884, 16.026], [-1.007, -2.441, 16.555], [1.665, -6.247, 16.832], [4.108, -9.769, 16.821], [6.693, -13.153, 16.791], [5.162, -14.635, 15.018], [1.187, -1.937, 14.949], [3.888, -5.842, 14.781], [6.196, -8.913, 15.016], [9.059, -12.777, 14.878], [0.177, -7.67, 14.956], [2.607, -11.153, 14.968], [-3.624, -6.476, 14.869], [-0.761, -10.281, 15.001], [6.339, -5.092, 14.805], [9.116, -8.844, 14.952], [0.281, -4.538, 15.018], [2.784, -8.182, 14.985], [5.239, -11.563, 14.944], [-3.006, -7.208, 12.544], [-0.462, -10.812, 12.544], [6.936, -6.006, 12.544], [9.479, -9.61, 12.544], [0.694, -4.805, 12.544], [3.237, -8.409, 12.544], [5.78, -12.013, 12.544], [-0.317, -7.195, 12.544], [2.226, -10.799, 12.544], [4.769, -14.403, 12.544], [0.839, -1.189, 12.544], [3.382, -4.792, 12.544], [5.925, -8.396, 12.544], [8.468, -12.0, 12.544], [7.051, -13.815, 11.032], [-1.734, -9.01, 11.032], [0.809, -12.614, 11.032], [8.207, -7.808, 11.032], [-0.578, -3.003, 11.032], [1.965, -6.607, 11.032], [4.508, -10.211, 11.032], [-1.589, -5.393, 11.032], [0.954, -8.997, 11.032], [3.497, -12.601, 11.032], [6.04, -16.205, 11.032], [2.11, -2.991, 11.032], [4.653, -6.594, 11.032], [7.196, -10.198, 11.032], [-1.156, -6.006, 8.609], [1.387, -9.61, 8.609], [3.93, -13.214, 8.609], [-4.855, -8.409, 8.609], [2.543, -3.604, 8.609], [5.086, -7.208, 8.609], [7.629, -10.812, 8.609], [1.532, -5.994, 8.609], [4.075, -9.598, 8.609], [6.618, -13.202, 8.609], [-2.167, -8.396, 8.609], [0.376, -12.0, 8.609], [7.774, -7.195, 8.609], [-1.011, -2.39, 8.609], [8.901, -12.614, 7.0], [0.116, -7.808, 7.0], [2.659, -11.412, 7.0], [5.202, -15.016, 7.0], [1.272, -1.802, 7.0], [3.815, -5.406, 7.0], [6.358, -9.01, 7.0], [0.261, -4.192, 7.0], [2.804, -7.796, 7.0], [5.347, -11.4, 7.0], [-3.438, -6.594, 7.0], [-0.895, -10.198, 7.0], [6.503, -5.393, 7.0], [9.046, -8.997, 7.0]]}, "structure_after_dft": {"cell_A": [[-4.855, -8.409, 0.0], [11.328, -8.409, 0.0], [0.0, 0.0, 30.343]], "symbols": ["Mo", "S", "Se", "Mo", "S", "Se", "Mo", "S", "Se", "Mo", "S", "Se", "Mo", "S", "Se", "Mo", "S", "Se", "Mo", "S", "Se", "Mo", "S", "Se", "Mo", "S", "Se", "Mo", "S", "Se", "Mo", "S", "Se", "Mo", "S", "Se", "Mo", "S", "Se", "Mo", "S", "Se", "Mo", "S", "Se", "Ga", "Ga", "Ga", "Ga", "Ga", "Ga", "Ga", "Ga", "Ga", "Ga", "Ga", "Ga", "Ga", "Ga", "Ga", "Ga", "Ga", "Ga", "Ga", "Ga", "Ga", "Ga", "Ga", "Ga", "Ga", "Ga", "Ga", "Ga", "Ga", "Ga", "Ga", "Ga", "Ga", "Ga", "Ga", "Ga", "Ga", "Ga", "Ga", "Ga", "Ga", "Ga", "Ga", "Ga", "Ga", "Ga", "Ga", "Ga", "Ga", "Ga", "Ga", "Ga", "Ga", "Ga", "Ga", "Ga", "Ga", "Ga", "Ga", "Ga", "Ga", "Ga", "Ga", "Ga", "Ga", "Ga", "Ga", "Ga", "Ga", "Ga", "Ga", "Ga", "Ga", "Ga", "Ga", "Ga", "Ga", "Ga", "Ga", "Ga", "Ga", "Ga", "Ga", "Ga"], "positions_A": [[0.117, -18.418, 21.758], [0.127, -16.558, 23.298], [0.114, -16.541, 20.083], [-1.497, -15.618, 21.791], [-1.507, -13.734, 23.301], [-1.487, -13.74, 20.11], [-3.124, -12.795, 21.764], [-3.138, -10.926, 23.28], [-3.11, -10.936, 20.052], [4.968, -21.211, 21.732], [4.966, -19.344, 23.251], [4.967, -19.342, 20.036], [3.347, -18.414, 21.731], [3.366, -16.555, 23.264], [3.337, -16.539, 20.041], [1.737, -15.614, 21.768], [1.747, -13.747, 23.296], [1.731, -13.744, 20.073], [0.126, -12.802, 21.784], [0.11, -10.931, 23.306], [0.118, -10.932, 20.092], [-1.507, -10.0, 21.77], [-1.516, -8.119, 23.271], [-1.49, -8.146, 20.051], [6.588, -18.409, 21.73], [6.591, -16.541, 23.248], [6.589, -16.546, 20.022], [4.972, -15.615, 21.729], [4.986, -13.752, 23.26], [4.954, -13.742, 20.044], [3.355, -12.812, 21.763], [3.363, -10.947, 23.292], [3.344, -10.94, 20.073], [1.735, -10.005, 21.785], [1.725, -8.13, 23.302], [1.746, -8.141, 20.093], [0.116, -7.195, 21.756], [0.102, -5.321, 23.274], [0.128, -5.326, 20.056], [8.206, -15.608, 21.722], [8.204, -13.741, 23.246], [8.21, -13.74, 20.026], [6.588, -12.809, 21.723], [6.598, -10.952, 23.258], [6.575, -10.933, 20.029], [0.364, -1.157, 15.155], [3.915, -4.65, 17.407], [4.958, -6.897, 16.482], [7.853, -11.252, 15.727], [-1.234, -6.32, 16.937], [1.648, -9.32, 16.908], [3.749, -13.018, 16.582], [-2.041, -8.855, 16.032], [1.392, -11.875, 17.162], [7.469, -6.744, 15.373], [-0.843, -3.131, 16.817], [1.563, -6.568, 17.092], [4.386, -9.48, 17.018], [6.543, -13.33, 16.922], [5.176, -14.947, 15.004], [2.187, -3.089, 16.199], [3.147, -5.518, 14.897], [6.262, -9.029, 15.01], [9.198, -13.233, 14.728], [0.23, -7.918, 14.934], [2.868, -10.882, 14.947], [-3.604, -6.898, 15.167], [-0.187, -10.641, 15.111], [5.813, -4.756, 14.662], [9.109, -9.086, 15.07], [0.471, -4.981, 15.081], [3.004, -8.108, 14.982], [5.365, -11.54, 15.018], [-3.006, -7.208, 12.562], [-0.462, -10.812, 12.562], [6.936, -6.006, 12.562], [9.479, -9.61, 12.562], [0.694, -4.805, 12.562], [3.237, -8.409, 12.562], [5.78, -12.013, 12.562], [-0.317, -7.195, 12.562], [2.226, -10.799, 12.562], [4.769, -14.403, 12.562], [0.839, -1.189, 12.562], [3.382, -4.792, 12.562], [5.925, -8.396, 12.562], [8.468, -12.0, 12.562], [7.051, -13.815, 11.044], [-1.734, -9.01, 11.044], [0.809, -12.614, 11.044], [8.207, -7.808, 11.044], [-0.578, -3.003, 11.044], [1.965, -6.607, 11.044], [4.508, -10.211, 11.044], [-1.589, -5.393, 11.044], [0.954, -8.997, 11.044], [3.497, -12.601, 11.044], [6.04, -16.205, 11.044], [2.11, -2.991, 11.044], [4.653, -6.594, 11.044], [7.196, -10.198, 11.044], [-1.156, -6.006, 8.621], [1.387, -9.61, 8.621], [3.93, -13.214, 8.621], [-4.855, -8.409, 8.621], [2.543, -3.604, 8.621], [5.086, -7.208, 8.621], [7.629, -10.812, 8.621], [1.532, -5.994, 8.621], [4.075, -9.598, 8.621], [6.618, -13.202, 8.621], [-2.167, -8.396, 8.621], [0.376, -12.0, 8.621], [7.774, -7.195, 8.621], [-1.011, -2.39, 8.621], [8.901, -12.614, 7.012], [0.116, -7.808, 7.012], [2.659, -11.412, 7.012], [5.202, -15.016, 7.012], [1.272, -1.802, 7.012], [3.815, -5.406, 7.012], [6.358, -9.01, 7.012], [0.261, -4.192, 7.012], [2.804, -7.796, 7.012], [5.347, -11.4, 7.012], [-3.438, -6.594, 7.012], [-0.895, -10.198, 7.012], [6.503, -5.393, 7.012], [9.046, -8.997, 7.012]]}}, {"contact_thickness": "8 planes", "contact_strains": [0.0058, -0.0343], "area_A2": 136.09, "weight": 0.5, "values": {"electron_barrier_eV": 0.989, "hole_barrier_eV": 0.958, "work_function_of_slab_underside_eV": 4.922, "work_function_of_bare_top_face_eV": 4.598, "vacuum_level_change_on_adding_sheet_eV": 0.781, "rigid_work_of_separation_J_per_m2": 0.308, "spacing_between_outer_planes_A": 3.48}, "largest_force_eV_per_A": 0.018, "structure_from_learned_potential": {"cell_A": [[-4.855, -8.409, 0.0], [11.328, -8.409, 0.0], [0.0, 0.0, 34.095]], "symbols": ["Mo", "S", "Se", "Mo", "S", "Se", "Mo", "S", "Se", "Mo", "S", "Se", "Mo", "S", "Se", "Mo", "S", "Se", "Mo", "S", "Se", "Mo", "S", "Se", "Mo", "S", "Se", "Mo", "S", "Se", "Mo", "S", "Se", "Mo", "S", "Se", "Mo", "S", "Se", "Mo", "S", "Se", "Mo", "S", "Se", "Ga", "Ga", "Ga", "Ga", "Ga", "Ga", "Ga", "Ga", "Ga", "Ga", "Ga", "Ga", "Ga", "Ga", "Ga", "Ga", "Ga", "Ga", "Ga", "Ga", "Ga", "Ga", "Ga", "Ga", "Ga", "Ga", "Ga", "Ga", "Ga", "Ga", "Ga", "Ga", "Ga", "Ga", "Ga", "Ga", "Ga", "Ga", "Ga", "Ga", "Ga", "Ga", "Ga", "Ga", "Ga", "Ga", "Ga", "Ga", "Ga", "Ga", "Ga", "Ga", "Ga", "Ga", "Ga", "Ga", "Ga", "Ga", "Ga", "Ga", "Ga", "Ga", "Ga", "Ga", "Ga", "Ga", "Ga", "Ga", "Ga", "Ga", "Ga", "Ga", "Ga", "Ga", "Ga", "Ga", "Ga", "Ga", "Ga", "Ga", "Ga", "Ga", "Ga", "Ga", "Ga", "Ga", "Ga", "Ga", "Ga", "Ga", "Ga", "Ga", "Ga", "Ga", "Ga", "Ga", "Ga", "Ga", "Ga", "Ga", "Ga", "Ga", "Ga", "Ga", "Ga", "Ga", "Ga", "Ga", "Ga", "Ga", "Ga", "Ga"], "positions_A": [[-4.074, -18.146, 25.559], [-4.076, -16.278, 27.092], [-4.074, -16.276, 23.874], [-5.689, -15.34, 25.56], [-5.69, -13.474, 27.092], [-5.689, -13.473, 23.875], [-7.31, -12.544, 25.56], [-7.31, -10.674, 27.093], [-7.308, -10.67, 23.892], [0.786, -20.95, 25.559], [0.778, -19.085, 27.095], [0.783, -19.082, 23.877], [-0.837, -18.149, 25.559], [-0.839, -16.278, 27.09], [-0.838, -16.278, 23.875], [-2.458, -15.347, 25.56], [-2.455, -13.477, 27.088], [-2.452, -13.481, 23.875], [-4.071, -12.54, 25.557], [-4.072, -10.675, 27.095], [-4.07, -10.671, 23.877], [-5.686, -9.736, 25.563], [-5.694, -7.868, 27.093], [-5.691, -7.871, 23.871], [2.394, -18.15, 25.564], [2.396, -16.28, 27.092], [2.399, -16.285, 23.874], [0.78, -15.346, 25.558], [0.778, -13.479, 27.091], [0.784, -13.481, 23.868], [-0.834, -12.543, 25.555], [-0.837, -10.674, 27.092], [-0.838, -10.67, 23.884], [-2.456, -9.74, 25.562], [-2.457, -7.866, 27.091], [-2.455, -7.868, 23.884], [-4.079, -6.933, 25.559], [-4.074, -5.067, 27.092], [-4.069, -5.068, 23.872], [4.017, -15.352, 25.56], [4.017, -13.479, 27.089], [4.022, -13.478, 23.884], [2.395, -12.548, 25.561], [2.398, -10.676, 27.092], [2.403, -10.679, 23.887], [0.146, -0.171, 19.838], [2.555, -3.54, 20.674], [5.115, -7.354, 19.623], [7.571, -10.793, 20.653], [-1.154, -5.938, 20.426], [1.295, -9.535, 20.653], [3.858, -13.15, 20.508], [-2.078, -8.497, 20.532], [0.437, -11.991, 20.446], [7.757, -7.262, 20.318], [-0.924, -2.459, 20.623], [1.483, -5.88, 19.844], [4.083, -9.627, 20.625], [6.494, -13.081, 19.878], [5.111, -15.058, 18.794], [1.478, -1.998, 18.664], [3.849, -5.212, 18.811], [6.514, -9.232, 18.68], [8.854, -12.411, 18.822], [-0.01, -7.836, 18.781], [2.523, -11.168, 18.826], [-3.318, -6.595, 18.813], [-0.809, -10.328, 18.792], [6.593, -5.308, 18.776], [9.076, -9.238, 18.828], [0.08, -4.099, 18.686], [2.674, -8.007, 18.795], [5.092, -11.313, 18.677], [-3.006, -7.208, 16.373], [-0.462, -10.812, 16.373], [6.936, -6.006, 16.373], [9.479, -9.61, 16.373], [0.694, -4.805, 16.373], [3.237, -8.409, 16.373], [5.78, -12.013, 16.373], [-0.317, -7.195, 16.373], [2.226, -10.799, 16.373], [4.769, -14.403, 16.373], [0.839, -1.189, 16.373], [3.382, -4.792, 16.373], [5.925, -8.396, 16.373], [8.468, -12.0, 16.373], [7.051, -13.815, 14.894], [-1.734, -9.01, 14.894], [0.809, -12.614, 14.894], [8.207, -7.808, 14.894], [-0.578, -3.003, 14.894], [1.965, -6.607, 14.894], [4.508, -10.211, 14.894], [-1.589, -5.393, 14.894], [0.954, -8.997, 14.894], [3.497, -12.601, 14.894], [6.04, -16.205, 14.894], [2.11, -2.991, 14.894], [4.653, -6.594, 14.894], [7.196, -10.198, 14.894], [-1.156, -6.006, 12.516], [1.387, -9.61, 12.516], [3.93, -13.214, 12.516], [-4.855, -8.409, 12.516], [2.543, -3.604, 12.516], [5.086, -7.208, 12.516], [7.629, -10.812, 12.516], [1.532, -5.994, 12.516], [4.075, -9.598, 12.516], [6.618, -13.202, 12.516], [-2.167, -8.396, 12.516], [0.376, -12.0, 12.516], [7.774, -7.195, 12.516], [-1.011, -2.39, 12.516], [8.901, -12.614, 11.026], [0.116, -7.808, 11.026], [2.659, -11.412, 11.026], [5.202, -15.016, 11.026], [1.272, -1.802, 11.026], [3.815, -5.406, 11.026], [6.358, -9.01, 11.026], [0.261, -4.192, 11.026], [2.804, -7.796, 11.026], [5.347, -11.4, 11.026], [-3.438, -6.594, 11.026], [-0.895, -10.198, 11.026], [6.503, -5.393, 11.026], [9.046, -8.997, 11.026], [0.694, -4.805, 8.611], [3.237, -8.409, 8.611], [5.78, -12.013, 8.611], [-3.006, -7.208, 8.611], [-0.462, -10.812, 8.611], [6.936, -6.006, 8.611], [9.479, -9.61, 8.611], [3.382, -4.792, 8.611], [5.925, -8.396, 8.611], [8.468, -12.0, 8.611], [-0.317, -7.195, 8.611], [2.226, -10.799, 8.611], [4.769, -14.403, 8.611], [0.839, -1.189, 8.611], [-0.578, -3.003, 7.0], [1.965, -6.607, 7.0], [4.508, -10.211, 7.0], [7.051, -13.815, 7.0], [-1.734, -9.01, 7.0], [0.809, -12.614, 7.0], [8.207, -7.808, 7.0], [2.11, -2.991, 7.0], [4.653, -6.594, 7.0], [7.196, -10.198, 7.0], [-1.589, -5.393, 7.0], [0.954, -8.997, 7.0], [3.497, -12.601, 7.0], [6.04, -16.205, 7.0]]}, "structure_after_dft": {"cell_A": [[-4.855, -8.409, 0.0], [11.328, -8.409, 0.0], [0.0, 0.0, 34.095]], "symbols": ["Mo", "S", "Se", "Mo", "S", "Se", "Mo", "S", "Se", "Mo", "S", "Se", "Mo", "S", "Se", "Mo", "S", "Se", "Mo", "S", "Se", "Mo", "S", "Se", "Mo", "S", "Se", "Mo", "S", "Se", "Mo", "S", "Se", "Mo", "S", "Se", "Mo", "S", "Se", "Mo", "S", "Se", "Mo", "S", "Se", "Ga", "Ga", "Ga", "Ga", "Ga", "Ga", "Ga", "Ga", "Ga", "Ga", "Ga", "Ga", "Ga", "Ga", "Ga", "Ga", "Ga", "Ga", "Ga", "Ga", "Ga", "Ga", "Ga", "Ga", "Ga", "Ga", "Ga", "Ga", "Ga", "Ga", "Ga", "Ga", "Ga", "Ga", "Ga", "Ga", "Ga", "Ga", "Ga", "Ga", "Ga", "Ga", "Ga", "Ga", "Ga", "Ga", "Ga", "Ga", "Ga", "Ga", "Ga", "Ga", "Ga", "Ga", "Ga", "Ga", "Ga", "Ga", "Ga", "Ga", "Ga", "Ga", "Ga", "Ga", "Ga", "Ga", "Ga", "Ga", "Ga", "Ga", "Ga", "Ga", "Ga", "Ga", "Ga", "Ga", "Ga", "Ga", "Ga", "Ga", "Ga", "Ga", "Ga", "Ga", "Ga", "Ga", "Ga", "Ga", "Ga", "Ga", "Ga", "Ga", "Ga", "Ga", "Ga", "Ga", "Ga", "Ga", "Ga", "Ga", "Ga", "Ga", "Ga", "Ga", "Ga", "Ga", "Ga", "Ga", "Ga", "Ga", "Ga", "Ga"], "positions_A": [[-4.026, -18.129, 25.518], [-4.026, -16.265, 27.048], [-4.031, -16.253, 23.826], [-5.644, -15.322, 25.532], [-5.64, -13.453, 27.052], [-5.641, -13.452, 23.838], [-7.264, -12.526, 25.529], [-7.267, -10.658, 27.055], [-7.262, -10.654, 23.855], [0.828, -20.936, 25.522], [0.82, -19.069, 27.045], [0.828, -19.071, 23.821], [-0.792, -18.136, 25.516], [-0.792, -16.271, 27.043], [-0.794, -16.263, 23.822], [-2.409, -15.331, 25.527], [-2.4, -13.459, 27.043], [-2.41, -13.467, 23.824], [-4.019, -12.521, 25.526], [-4.021, -10.658, 27.057], [-4.021, -10.649, 23.834], [-5.641, -9.722, 25.536], [-5.65, -7.855, 27.056], [-5.643, -7.86, 23.829], [2.44, -18.133, 25.528], [2.441, -16.268, 27.049], [2.445, -16.271, 23.819], [0.827, -15.338, 25.524], [0.825, -13.463, 27.04], [0.829, -13.476, 23.823], [-0.787, -12.527, 25.51], [-0.782, -10.661, 27.044], [-0.794, -10.646, 23.827], [-2.406, -9.718, 25.536], [-2.408, -7.848, 27.058], [-2.417, -7.845, 23.854], [-4.034, -6.916, 25.537], [-4.031, -5.046, 27.052], [-4.027, -5.056, 23.825], [4.061, -15.341, 25.527], [4.062, -13.464, 27.043], [4.069, -13.476, 23.84], [2.444, -12.534, 25.518], [2.445, -10.663, 27.039], [2.446, -10.664, 23.823], [0.193, -0.233, 19.892], [2.509, -3.492, 20.789], [4.916, -7.374, 19.386], [7.596, -10.788, 20.748], [-1.144, -5.954, 20.652], [1.068, -9.473, 20.826], [3.629, -12.899, 20.7], [-1.997, -8.648, 20.779], [0.483, -12.054, 20.795], [7.778, -6.936, 19.431], [-0.999, -2.425, 20.81], [1.396, -5.953, 19.48], [3.973, -9.624, 20.836], [6.489, -12.948, 19.792], [5.403, -15.033, 18.823], [1.583, -1.993, 18.679], [3.757, -5.103, 18.885], [6.533, -9.22, 18.857], [8.862, -12.492, 18.873], [-0.23, -7.924, 18.791], [2.382, -10.997, 18.888], [-3.137, -6.692, 18.906], [-0.713, -10.51, 18.864], [6.329, -5.036, 18.699], [9.118, -9.247, 18.866], [0.035, -3.968, 18.795], [2.506, -8.206, 18.826], [4.963, -11.212, 18.684], [-3.006, -7.208, 16.418], [-0.462, -10.812, 16.418], [6.936, -6.006, 16.418], [9.479, -9.61, 16.418], [0.694, -4.805, 16.418], [3.237, -8.409, 16.418], [5.78, -12.013, 16.418], [-0.317, -7.195, 16.418], [2.226, -10.799, 16.418], [4.769, -14.403, 16.418], [0.839, -1.189, 16.418], [3.382, -4.792, 16.418], [5.925, -8.396, 16.418], [8.468, -12.0, 16.418], [7.051, -13.815, 14.916], [-1.734, -9.01, 14.916], [0.809, -12.614, 14.916], [8.207, -7.808, 14.916], [-0.578, -3.003, 14.916], [1.965, -6.607, 14.916], [4.508, -10.211, 14.916], [-1.589, -5.393, 14.916], [0.954, -8.997, 14.916], [3.497, -12.601, 14.916], [6.04, -16.205, 14.916], [2.11, -2.991, 14.916], [4.653, -6.594, 14.916], [7.196, -10.198, 14.916], [-1.156, -6.006, 12.53], [1.387, -9.61, 12.53], [3.93, -13.214, 12.53], [-4.855, -8.409, 12.53], [2.543, -3.604, 12.53], [5.086, -7.208, 12.53], [7.629, -10.812, 12.53], [1.532, -5.994, 12.53], [4.075, -9.598, 12.53], [6.618, -13.202, 12.53], [-2.167, -8.396, 12.53], [0.376, -12.0, 12.53], [7.774, -7.195, 12.53], [-1.011, -2.39, 12.53], [8.901, -12.614, 11.025], [0.116, -7.808, 11.025], [2.659, -11.412, 11.025], [5.202, -15.016, 11.025], [1.272, -1.802, 11.025], [3.815, -5.406, 11.025], [6.358, -9.01, 11.025], [0.261, -4.192, 11.025], [2.804, -7.796, 11.025], [5.347, -11.4, 11.025], [-3.438, -6.594, 11.025], [-0.895, -10.198, 11.025], [6.503, -5.393, 11.025], [9.046, -8.997, 11.025], [0.694, -4.805, 8.611], [3.237, -8.409, 8.611], [5.78, -12.013, 8.611], [-3.006, -7.208, 8.611], [-0.462, -10.812, 8.611], [6.936, -6.006, 8.611], [9.479, -9.61, 8.611], [3.382, -4.792, 8.611], [5.925, -8.396, 8.611], [8.468, -12.0, 8.611], [-0.317, -7.195, 8.611], [2.226, -10.799, 8.611], [4.769, -14.403, 8.611], [0.839, -1.189, 8.611], [-0.578, -3.003, 6.982], [1.965, -6.607, 6.982], [4.508, -10.211, 6.982], [7.051, -13.815, 6.982], [-1.734, -9.01, 6.982], [0.809, -12.614, 6.982], [8.207, -7.808, 6.982], [2.11, -2.991, 6.982], [4.653, -6.594, 6.982], [7.196, -10.198, 6.982], [-1.589, -5.393, 6.982], [0.954, -8.997, 6.982], [3.497, -12.601, 6.982], [6.04, -16.205, 6.982]]}}], "notes_on_the_results": {"notes": ["in the first cell, the contact's top atoms have rearranged, by up to 1.73 Å over the learned potential's relaxation and DFT's, while the slab's underside was held flat, so the barriers include any change that this makes in the contact", "in the second cell, the contact's top atoms have rearranged, by up to 1.06 Å over the learned potential's relaxation and DFT's, while the slab's underside was held flat, so the barriers include any change that this makes in the contact", "the sheet is polar, so its ionisation energy and affinity are those of the side that faces the contact; on the free sheet's far side the vacuum level differs from that side's by +0.74 eV, in r²SCAN+rVV10"]}, "run_times": ["starting structure from the learned potential PET-MAD, 2 runs (129 to 157 atoms): 102 to 130 s each on 16 vCPUs (AMD EPYC, Intel Xeon).", "r²SCAN+rVV10 relaxation in our DFT code, 3 runs (129 to 157 atoms): 3,143 to 4,527 s each on 60 vCPUs (AMD EPYC, Intel Xeon).", "r²SCAN+rVV10 single point in our DFT code, 2 runs (129 to 157 atoms): 191 to 343 s each on 60 vCPUs (AMD EPYC).", "r²SCAN+rVV10 single points on the whole and its two parts in our DFT code, 2 runs (129 to 157 atoms): 255 to 604 s each on 60 vCPUs (AMD EPYC).", "single point in r²SCAN+rVV10, in our DFT code (84 atoms): 363 s on 16 vCPUs (Intel Xeon).", "single point in r²SCAN+rVV10, in our DFT code (112 atoms): 121 s on 32 vCPUs (Intel Xeon)."]}